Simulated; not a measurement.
{"subject": "Segregation of S in place of Si to the (131) twin boundary of TiSi2 (C54)", "series": ["Guests in place of Si at the (131) twin boundary of TiSi2 (C54), in which the guest changes", "S in place of Si at the grain boundaries of TiSi2 (C54), in which the boundary changes"], "method": "Plane-wave PAW r²SCAN, at a cutoff of 360 eV, with no spin–orbit coupling, zero-point energy or entropy. The periodic cell has 144 sites and one guest for every 0.73 nm² of the boundary, 8.3 Å from its images. Its size is fixed, and its second boundary, whose atoms are held, is 13.7 Å away. The learned potential PET-MAD proposed forms at the boundary from 75 starts. r²SCAN relaxed 7 of those forms, mostly the likeliest to be lowest. The perfect crystal, in a cell of 96 sites, was searched likewise. Throughout, the perfect crystal included, the guest replaces one Si atom. It may prefer another sort of site, which isn't compared here. A guest beside a vacancy wasn't tried, and a large one may lie lower there. Relaxations ran to 0.015 eV/Å, looser than the program's default, on 5 k-points with a Gaussian smearing of 0.25 eV. Each energy is a single point on 27 k-points, at a smearing of 0.15 eV, with a search for lower electronic states, extrapolated to no smearing. In those the program solves a few k-points and interpolates to the rest, which isn't its default, and the search's trials take a coarser mesh. The other cells' meshes are about as dense. The other methods are such single points on r²SCAN's lowest structures, scaled to their own volume of TiSi2: PBEsol (330 eV, lengths × 0.996) and RPBE (330 eV, lengths × 1.0114). Neighbours are an element's atoms up to 1.25 times as far as its nearest. A segregation energy is a form's energy less that of the guest's lowest form in the perfect crystal, so a negative one means that the boundary binds it. Whether the guest would dissolve or precipitate isn't tested.", "known_errors": "In our tests on 6 cases in conducting compounds, twice the area moved the lowest segregation energy by 0.03 eV on average (3% of the mean size, and at most 0.05 eV), and the change in the work of separation by 0.02 eV on average (2% of the mean size, and at most 0.03 eV). Harder searches on other potentials found a form over 0.05 eV lower, in the bulk or at the boundary, in 1 of 20 random cases, and on the faces in 1 of 20. The wider cells were of NiAl, RuAl and TiN, the searches were in those, ZrN and TaN, and neither had a silicide or an antisite.", "lab_check": "Too few measurements could be compared to pass or fail our segregation energies in conducting compounds. Against the only one, a loosely measured free energy in NiAl, r²SCAN bound the guest too strongly, by 438% of the measured size.", "clean_boundary": {"method": "r²SCAN", "crystal": "C54", "disorientation_deg": 66.71, "energy_J_m2": 0.543, "excess_volume_A": -0.03, "work_of_separation_J_m2": 3.09, "roomiest_hole_radius_A": 1.89, "roomiest_hole_radius_in_the_bulk_A": 1.74, "repeat_in_coincidence_cells": 1, "found_by": "A search of 1,175 trials on interatomic potentials, ranked by the learned PET-MAD, varied the grains' slide, the boundary's number of atoms and its repeat, at the crystal's composition. r²SCAN relaxed the lowest candidates, and this is the lowest of those that ended soundly, or the simplest that ties with it."}, "in_the_perfect_crystal": [{"form": "in place of Si", "r²SCAN": {"site_without_the_guest": {"neighbours": "5 Si at a mean 2.66 Å and 5 Ti at a mean 2.67 Å", "Voronoi_volume_A3": 13.9}, "guest_to_neighbours_A": {"Ti": [2.47, 2.48, 2.66, 2.66, 2.74], "Si": [2.63, 2.64, 2.71, 2.92, 2.92, 3.22, 3.22, 3.24, 3.25]}, "guest_Voronoi_volume_A3": 14.2, "largest_move_of_the_host_A": 0.13, "guest_Bader_charge_e": -1.15}}], "at_the_boundary": [{"form": "in place of Si, 0.4 Å from the plane", "such_places_per_nm2": 2.74, "r²SCAN": {"site_without_the_guest": {"neighbours": "5 Si at a mean 2.80 Å and 6 Ti at a mean 2.63 Å", "Voronoi_volume_A3": 14.1}, "guest_to_neighbours_A": {"Ti": [2.46, 2.5, 2.54, 2.58, 2.6, 2.73], "Si": [2.67, 2.79, 2.91, 3.0, 3.15, 3.23, 3.27]}, "guest_Voronoi_volume_A3": 14.1, "largest_move_of_the_host_A": 0.16, "guest_Bader_charge_e": -1.25, "segregation_energy_eV": -0.26}}, {"form": "in place of Si, 1.5 Å from the plane", "such_places_per_nm2": 2.74, "r²SCAN": {"site_without_the_guest": {"neighbours": "5 Si at a mean 2.77 Å and 5 Ti at a mean 2.58 Å", "Voronoi_volume_A3": 14.0}, "guest_to_neighbours_A": {"Si": [2.39, 2.81], "Ti": [2.42, 2.47, 2.48, 2.52, 2.69]}, "guest_Voronoi_volume_A3": 14.1, "largest_move_of_the_host_A": 0.15, "guest_Bader_charge_e": -1.29, "segregation_energy_eV": -0.24}}, {"form": "in place of Si, 1.1 Å from the plane", "such_places_per_nm2": 2.74, "r²SCAN": {"site_without_the_guest": {"neighbours": "4 Si at a mean 2.61 Å and 5 Ti at a mean 2.61 Å", "Voronoi_volume_A3": 13.8}, "guest_to_neighbours_A": {"Ti": [2.43, 2.48, 2.5, 2.56, 2.71], "Si": [2.63, 2.64, 2.75, 3.1, 3.15, 3.23, 3.24]}, "guest_Voronoi_volume_A3": 14.2, "largest_move_of_the_host_A": 0.37, "guest_Bader_charge_e": -1.25, "segregation_energy_eV": -0.17}}, {"form": "in place of Si, 0.5 Å from the plane", "such_places_per_nm2": 2.74, "r²SCAN": {"site_without_the_guest": {"neighbours": "6 Si at a mean 2.68 Å and 4 Ti at a mean 2.67 Å", "Voronoi_volume_A3": 14.1}, "guest_to_neighbours_A": {"Ti": [2.44, 2.59, 2.66, 2.68], "Si": [2.51, 2.62, 2.71, 2.84, 3.01, 3.08]}, "guest_Voronoi_volume_A3": 14.7, "largest_move_of_the_host_A": 0.19, "guest_Bader_charge_e": -1.11, "segregation_energy_eV": -0.05}}, {"form": "in place of Si, 1.9 Å from the plane (the tightest site)", "such_places_per_nm2": 2.74, "r²SCAN": {"site_without_the_guest": {"neighbours": "6 Si at a mean 2.69 Å and 5 Ti at a mean 2.66 Å", "Voronoi_volume_A3": 13.6}, "guest_to_neighbours_A": {"Ti": [2.46, 2.47, 2.61, 2.71, 2.73], "Si": [2.49, 2.61, 2.75, 2.91, 2.91]}, "guest_Voronoi_volume_A3": 13.9, "largest_move_of_the_host_A": 0.15, "guest_Bader_charge_e": -1.2, "segregation_energy_eV": 0.09}}, {"form": "in place of Si, 2.7 Å from the plane", "such_places_per_nm2": 2.74, "r²SCAN": {"site_without_the_guest": {"neighbours": "6 Si at a mean 2.72 Å and 5 Ti at a mean 2.68 Å", "Voronoi_volume_A3": 13.8}, "guest_to_neighbours_A": {"Ti": [2.47, 2.49, 2.6, 2.66, 2.8], "Si": [2.6, 2.62, 2.68, 2.94, 2.95, 3.13, 3.17, 3.21, 3.22]}, "guest_Voronoi_volume_A3": 14.1, "largest_move_of_the_host_A": 0.22, "guest_Bader_charge_e": -1.14, "segregation_energy_eV": 0.17}}, {"form": "in place of Si, 0.9 Å from the plane (the roomiest site)", "such_places_per_nm2": 2.74, "r²SCAN": {"site_without_the_guest": {"neighbours": "5 Si at a mean 2.64 Å and 4 Ti at a mean 2.63 Å", "Voronoi_volume_A3": 14.2}, "guest_to_neighbours_A": {"Ti": [2.42, 2.46, 2.59, 2.64], "Si": [2.61, 2.64, 2.7, 2.78, 3.02, 3.13, 3.23]}, "guest_Voronoi_volume_A3": 14.5, "largest_move_of_the_host_A": 0.2, "guest_Bader_charge_e": -1.13, "segregation_energy_eV": 0.22}}], "lowest_form": {"segregation_energy_eV": {"r²SCAN": -0.26, "PBEsol": -0.24, "RPBE": -0.27}, "agreement": "The methods agree on the sign. In r²SCAN, PBEsol and RPBE the boundary binds the guest. They span 0.03 eV, or 11% of the largest."}, "cohesion": {"method": "The cell is parted at the weakest cut that was found for the clean boundary (others may be as weak) by 13 Å of vacuum, with a dipole correction, and relaxed. The change in the work of separation is the guest's energy on the faces less that in its lowest form at the boundary (Rice and Wang's measure), so a positive one strengthens it and a negative one embrittles it. This is ideal brittle parting, with no plasticity, and it matters only as far as the guest gathers there. r²SCAN relaxed 4 of the potential's forms on the faces.", "lab_check": "Too few measurements could be compared to pass or fail our changes to cohesion in conducting compounds. r²SCAN had the right sign for 0 of 2 guests that mechanical tests find to strengthen NiAl's boundaries, or for 2 of 2 with the guest left where the cut finds it. No other compound was checked.", "with_the_guest_in_its_lowest_form_on_or_just_under_either_face": {"form": "1.4 Å beyond the outermost plane of a face that ends in Si and Ti, with one Si site left empty 2.1 Å away", "r²SCAN": {"site_without_the_guest": {"neighbours": "4 Ti at a mean 2.63 Å and 4 Si at a mean 2.76 Å"}, "guest_off_that_site_A": 2.1, "guest_to_neighbours_A": {"Ti": [2.3, 2.32]}, "largest_move_of_the_host_A": 0.18, "guest_Bader_charge_e": -1.01, "change_in_work_function_eV": 0.56, "segregation_energy_eV": -1.44}, "change_in_work_of_separation_eV_per_guest": {"r²SCAN": -1.18, "PBEsol": -0.97, "RPBE": -1.22}, "at_this_coverage": {"r²SCAN": {"J_m2": -0.26, "percent_of_the_clean_work": -8.4}}, "agreement": "The methods agree on the sign. In r²SCAN, PBEsol and RPBE it lowers the work of separation of the boundary. They span 0.25 eV, or 20% of the largest.", "on_another_form": "In PBEsol the change is that of another of r²SCAN's forms there, which lies lower in that method."}, "with_the_guest_left_where_that_cut_finds_it": {"form": "in place of Si, 0.2 Å beyond the outermost plane of a face that ends in Si and Ti", "r²SCAN": {"site_without_the_guest": {"neighbours": "4 Ti at a mean 2.63 Å and 4 Si at a mean 2.76 Å"}, "guest_off_that_site_A": 0.31, "guest_to_neighbours_A": {"Ti": [2.42, 2.54, 2.6, 2.79], "Si": [2.67, 2.99, 3.14]}, "largest_move_of_the_host_A": 0.24, "guest_Bader_charge_e": -1.13, "change_in_work_function_eV": -0.03, "segregation_energy_eV": -1.36}, "change_in_work_of_separation_eV_per_guest": {"r²SCAN": -1.1, "PBEsol": -0.97, "RPBE": -1.1}, "at_this_coverage": {"r²SCAN": {"J_m2": -0.24, "percent_of_the_clean_work": -7.8}}, "agreement": "The methods agree on the sign. In r²SCAN, PBEsol and RPBE it lowers the work of this parting, which isn't the easiest. They span 0.13 eV, or 12% of the largest."}}, "structure": {"about": "The lowest form at the boundary, relaxed in r²SCAN, in Å, from the guest outwards. The boundary is normal to z.", "cell": [[6.264, 7.484, 0.0], [-3.506, 7.484, 0.0], [0.0, 0.0, 27.433]], "atoms": "S 0.00 0.00 0.00; Ti -2.33 -0.47 0.64; Ti 1.36 1.31 -1.64; Ti 2.41 -0.48 0.66; Ti -1.03 2.36 0.07; Ti 0.17 -1.51 -2.10; Si 1.43 2.09 0.84; Ti 0.08 -1.54 2.25; Si -1.07 1.04 -2.36; Si -1.15 0.91 2.51; Si 1.24 -2.73 0.11; Si -2.28 -1.05 -1.90; Si -1.26 -2.91 0.60; Si 1.34 0.58 2.93; Si 2.64 -1.06 -1.85; Ti -3.49 1.31 -1.68; Si 0.26 3.69 -1.78; Ti 0.19 3.03 2.91; Si 1.37 -0.21 -3.98; Si -2.34 -1.96 2.97; Si -1.12 -3.80 -1.77; Si 2.52 -1.97 2.97; Si 3.84 1.00 -2.23; Si 3.77 0.89 2.40; Si 0.25 2.33 -3.97; Si -3.57 0.56 2.92; Si 0.13 4.62 0.58; Si -1.06 -0.57 -4.50; Si 1.29 -3.99 -2.09; Si -1.08 -0.60 4.65; Si 1.26 -4.03 2.34; Si 2.67 3.48 -2.09; Si 4.87 -0.02 0.06; Si 2.66 3.47 2.37; Ti -2.31 -2.71 -3.91; Si -3.51 -0.21 -4.01; Ti 2.58 -2.70 -3.90; Ti -2.21 1.92 -4.55; Ti -1.18 -4.47 2.90; Si 0.18 1.49 5.25; Ti 1.36 -0.99 5.22; Si 0.14 -3.09 -4.53; Si 2.60 4.84 0.10; Ti -2.27 1.87 4.67; Si 0.02 -5.52 0.79; Ti 2.68 1.92 -4.54; Ti -2.45 -5.08 0.08; Si 0.07 -3.13 4.69; Ti 2.62 1.88 4.67; Si 3.82 -0.56 -4.51; Si 3.80 -0.60 4.64; Ti 0.24 0.79 -6.23; Ti -3.53 -1.00 5.21; Ti 1.46 5.90 2.31; Si 1.52 4.41 -4.53; Ti 1.55 5.94 -2.18; Si 1.44 4.36 4.69; Si 1.42 -1.69 -6.19; Si -1.14 -5.18 -3.94; Si -1.00 4.02 5.18; Si -2.37 -3.46 5.18; Si -0.93 3.28 -6.27; Ti -1.02 -2.08 -6.79; Si -2.20 0.39 -6.85; Si -3.47 -1.69 -6.21; Ti -1.11 -2.12 6.94; Si -2.27 0.35 6.97; Si 2.68 0.39 -6.85; Si 2.61 0.35 6.97; Si 0.18 0.00 7.48; Si 1.52 2.93 -6.77; Si 1.45 2.90 6.89; Si -2.31 -4.21 -6.26; Ti -0.99 2.49 7.50; Si 1.34 -2.51 7.54; Si -1.20 -6.00 5.25; Si 0.14 -4.55 -6.76; Si 0.07 -4.59 6.88; Si 0.25 -0.74 -8.55; Ti 0.36 5.40 -6.79; Si -3.55 -2.51 7.54; Si -0.92 1.79 -8.49; Ti 0.27 5.36 6.94; Si -4.71 0.01 7.47; Ti 1.41 -3.21 -8.52; Ti -1.14 -6.70 -6.23; Ti 1.52 1.41 -9.07; Ti -2.37 -4.99 7.50; Si -2.19 -1.08 -9.05; Ti 1.44 1.36 9.20; Si 2.70 -1.07 -9.05; Si 3.96 1.79 -8.49; Si -2.28 -1.12 9.20; Si 2.60 -1.12 9.20; Ti -3.36 1.41 -9.07; Si -1.03 -3.60 -9.09; Si -1.00 0.97 9.79; Si 0.34 3.88 -9.09; Ti -3.44 1.36 9.20; Ti 2.79 4.27 -8.52; Ti 0.17 -1.50 9.82; Si -1.09 -3.64 9.23; Si 0.29 3.85 9.23; Si 3.88 0.97 9.79; Si 1.37 -4.00 9.72; Si 2.75 3.49 9.72; Ti -0.92 0.27 -10.82; Si 0.24 -2.22 -10.76; Si 1.63 6.74 -8.55; Si -2.07 2.73 -10.82; Si 1.51 -0.16 -11.39; Si 2.81 2.73 -10.82; Ti 3.96 0.27 -10.82; Si 0.38 2.40 -11.32; Ti 1.55 5.98 9.82; Si 1.45 -0.21 11.63; Si 0.26 2.27 11.50; Si -3.37 -0.16 -11.39; Ti -2.20 -2.62 -11.43; Si -1.03 -0.42 11.96; Ti 2.68 -2.62 -11.43; Si 1.61 5.26 -10.76; Ti -2.33 -2.67 11.58; Si -3.44 -0.22 11.63; Ti 2.55 -2.67 11.58; Si 0.10 -3.15 11.84; Ti -2.16 1.96 12.04; Si -1.00 -5.09 -11.32; Ti 2.72 1.96 12.04; Si 3.86 -0.41 11.96; Si -1.12 -5.21 11.50; Si 1.48 4.33 11.84; Si -2.12 1.29 -12.93; Si -0.86 -1.33 -13.13; Si 2.76 1.29 -12.93; Ti 0.30 -3.72 -13.09; Ti 0.34 0.86 -13.64; Ti 1.68 3.77 -13.09; Si 1.54 -1.53 -13.60; Si -0.73 3.25 -13.65; Si -3.35 -1.53 -13.60; Si -2.11 -4.23 -13.65; Si 0.52 6.16 -13.13; Ti -1.04 -6.62 -13.64"}, "run_times": ["relaxations with the learned potential PET-MAD, which propose the guest's sites, 3 runs (96 to 144 atoms): 54 to 350 s each on 16 vCPUs (AMD EPYC, Intel Xeon).", "r²SCAN relaxation, 16 runs (96 to 144 atoms): 67 to 413 s each on 8 vCPUs (AMD EPYC).", "r²SCAN single point, with a search for lower electronic states, in the DFT code, 2 runs (96 atoms): 236 to 284 s each on 8 vCPUs (AMD EPYC, Intel Xeon).", "PBEsol stresses of the perfect crystal, for its lattice, in the DFT code (6 atoms): 76 s on 16 vCPUs (AMD EPYC).", "PBEsol single point, with a search for lower electronic states, in the DFT code, 2 runs (96 atoms): 142 to 220 s each on 8 vCPUs (AMD EPYC, Intel Xeon).", "RPBE stresses of the perfect crystal, for its lattice, in the DFT code (6 atoms): 59 s on 16 vCPUs (AMD EPYC).", "RPBE single point, with a search for lower electronic states, in the DFT code, 2 runs (96 atoms): 121 to 164 s each on 8 vCPUs (AMD EPYC, Intel Xeon).", "r²SCAN single point, with a search for lower electronic states, in the DFT code, 3 runs (144 atoms): 28 to 53 s each on one H200.", "r²SCAN single point, with a search for lower electronic states, in the DFT code, 8 runs (144 atoms): 336 to 562 s each on 16 vCPUs (AMD EPYC, Intel Xeon).", "PBEsol single point, with a search for lower electronic states, in the DFT code (144 atoms): 285 s on 16 vCPUs (Intel Xeon).", "PBEsol single point, with a search for lower electronic states, in the DFT code, 2 runs (144 atoms): 16 to 20 s each on one H200.", "RPBE single point, with a search for lower electronic states, in the DFT code (144 atoms): 636 s on 16 vCPUs (Intel Xeon).", "RPBE single point, with a search for lower electronic states, in the DFT code, 3 runs (144 atoms): 17 to 21 s each on one H200.", "r²SCAN relaxation, 2 runs (144 atoms): 11 to 13 s each on one H100.", "r²SCAN single point, with a search for lower electronic states, in the DFT code (144 atoms): 43 s on one H100.", "PBEsol single point, with a search for lower electronic states, in the DFT code, 2 runs (144 atoms): 21 to 26 s each on one H100.", "RPBE single point, with a search for lower electronic states, in the DFT code (144 atoms): 25 s on one H100."]}